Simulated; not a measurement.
{"formula": "Mg3RhSn", "space_group": "Cmcm", "property": "Mössbauer parameters", "of": {"nucleus": "119Sn"}, "method": {"name": "r²SCAN", "program": "dft", "known_error": "In our tests its isomer shifts missed 27 measured ones by 0.12 mm/s on average, and its splittings were typically a quarter off, and too large for tin(II)."}, "notes": ["The parameters are for atoms at rest. Velocities are for the γ ray of 23.87 keV. The splitting has the sign of eQVzz, for the excited level's tabulated quadrupole moment Q of −132 mb (Stone, IAEA, INDC(NDS)-0833, 2021).", "The isomer shift is against CaSnO₃ or SnO₂, from the density at the nucleus by a straight line that is fitted to the measured shifts of 27 sites. How well it ranks similar crystals hasn't been tested.", "Spin–orbit coupling is left out, which can move the gradients at and beside Sn. In our tests it moved some heavy elements' by next to nothing, and Bi's in Bi₂Se₃ by over half."], "structure": {"cell": {"a": 4.456, "b": 9.902, "c": 8.832}, "sites": [["Mg", "4c", 0, 0.4175, 0.25], ["Mg", "8f", 0, 0.2999, 0.5882], ["Rh", "4c", 0, 0.1429, 0.25], ["Sn", "4a", 0, 0, 0]], "relaxed_in": "r²SCAN", "starting_structure": "a calculated one from the Alexandria database"}, "values": {"sites": {"Sn": {"isomer_shift_mm_per_s": 1.82, "quadrupole_splitting_mm_per_s": 1.6, "Vzz_1e21_V_per_m2": -18.9, "asymmetry": 0.33, "Vzz_axis": "towards a neighbouring Rh"}}}, "ground_state": {"method": "r²SCAN", "program": "dft", "energy_above_hull_meV_per_atom": 2, "magnetic_order": "none"}, "notes_on_the_results": {"notes": ["By Löwdin's projections, Sn's valence shell holds 1.66 s and 3.79 p electrons, of which the p orbital along the axis of Vzz holds 1.25 electrons, and the two across it 1.27 each on average. These counts move charge from anions to cations, so they compare only between sites with like neighbours, and to about 0.03 electron. In our tests an imbalance of under 0.2 electron followed the gradient poorly. In a few test crystals an s electron was worth about +3.6 mm/s of shift, and a p electron −0.4."]}, "run_times": {"this_property": ["r²SCAN single point with electric field gradients, 2 runs (10 atoms): 16 s (1,024 k-points) and 30 s (2,160 k-points) on 16 vCPUs.", "r²SCAN single point (10 atoms, 450 k-points): 35 s on 4 vCPUs (AMD EPYC).", "Together these used 15 vCPU-minutes."]}}